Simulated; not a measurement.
{"material": "amorphous Si₆₃Al₃₇ oxide", "family": "silicate glasses and oxynitrides", "design": {"base": "Si", "second": "Al", "second_percent": 37, "third": null, "third_percent": 0, "fourth": null, "fourth_percent": 0, "nitrogen": 0}, "nominal_atomic_percent": {"Al": 13.14, "O": 64.48, "Si": 22.38}, "method": "One cell of this glass, which learned potentials quenched from the melt and DFT then relaxed. One cell's values scatter about the glass's. Springs kept the hot anions from pairing. So fast a quench leaves more disorder than a real glass has, and the composition may really crystallise or unmix. VASP then calculated the cells in r²SCAN+rVV10 at one k-point, without spin. A cell counts as relaxed if no force is over 0.15 eV/Å. A learned potential proposes how the ions follow a strain or a field, and directions in which it slides are pinned. That can leave one cell's modulus a fifth too high. The moduli are Voigt's averages, an upper bound. Neighbours are counted within 1.32 times the cation's usual distance to its three nearest anions, and their means are over the cations. The mean bond length averages each kind of bond's median. The formation energy is from the elements' crystals and molecules, whose runs had their own cutoff and k-meshes, with no correction. The electrons' responses are plain r²SCAN's. The spectrum is of independent electrons on a finer mesh, with the empty bands raised by HSE06's shift. Tauc's line is fitted where α is 30,000 to 200,000 per cm, and no gap is given where it ends well below the cells' lowest transitions. The index is at 633 nm, from ε∞ in a finite field, with that spectrum's dispersion.", "check_against_measurements": {"summary": "Against measurements on dense films and bulk glasses of oxides and oxynitrides, this method's mean error, and its root-mean-square error in a change, were: density 1% low and 5% (45 cases); Young's modulus 18% low and 21% (29 cases); index 1% high and 3% (34 cases); dielectric constant κ 3% low and 37% (76 cases); Tauc gap 13% low and 23% (31 cases, and 1 with no value). Over amorphous materials of all sorts, they were 1% high and 2% for 50 bond lengths, and 1% high and 13% for 53 coordination numbers. No formation energy or thermal conductivity was compared.", "properties": {"density": {"bar": "met", "least_change_taken_as_resolved": "12%"}, "Young's modulus": {"bar": "missed, with an error in a change of 21% (23% among films), against a bar of 11% and 64% for predicting no change", "least_change_taken_as_resolved": "26%"}, "refractive index": {"bar": "missed, with an error in a change of 4.1% among films, against a bar of 3.5% and 19% for predicting no change", "least_change_taken_as_resolved": "7%"}, "dielectric constant κ": {"bar": "missed, with an error in a change of 37% (45% among films), against a bar of 15% and 90% for predicting no change", "least_change_taken_as_resolved": "45%"}, "Tauc gap": {"bar": "missed, with an error in a change of 23%, against a bar of 9% and 39% for predicting no change", "least_change_taken_as_resolved": "26%"}, "mean bond length": {"bar": "missed, with an error in a change of 2.7% among films, against a bar of 2% and 22% for predicting no change", "least_change_taken_as_resolved": "4%"}, "mean coordination number": {"bar": "missed, with an error in a change of 13% (15% among films), against a bar of 10% and 69% for predicting no change", "least_change_taken_as_resolved": "17%"}}}, "atoms_in_the_cell": {"Al": 12, "O": 62, "Si": 22}, "density_g_per_cm3": 2.387, "youngs_modulus_gpa": 86.087, "mean_coordination": 4.118, "mean_bond_length_angstrom": 1.681, "formation_energy_ev_per_atom": -3.023, "static_dielectric_constant": 4.739, "refractive_index": 1.507, "tauc_gap_ev": 6.724, "bulk_modulus_gpa": 54.51, "shear_modulus_gpa": 34.802, "electronic_dielectric_constant": 2.245, "hse06_gap_between_levels_at_gamma_ev": 5.995, "failures": [], "structure_from_the_learned_potential": {"cubic_cell_side_angstrom": 11.069, "positions_angstrom": {"Al": [[4.631, 5.51, 8.037], [5.536, 9.89, 5.282], [3.817, 7.955, 3.885], [2.83, 7.88, 6.832], [0.296, 1.514, 8.965], [10.889, 10.534, 3.376], [8.244, 5.992, 7.159], [3.15, 10.217, 9.432], [5.435, 6.498, 5.596], [6.242, 3.868, 3.607], [3.185, 2.908, 8.061], [4.843, 3.146, 5.82]], "O": [[6.385, 8.519, 9.321], [8.826, 6.739, 3.459], [3.432, 8.265, 2.267], [0.326, 5.107, 8.572], [9.956, 7.976, 9.822], [1.588, 2.822, 8.939], [8.046, 8.65, 0.384], [4.446, 3.749, 4.11], [8.186, 4.057, 3.455], [6.484, 5.61, 4.284], [10.754, 1.407, 7.299], [4.014, 10.651, 4.843], [2.574, 9.189, 8.027], [6.193, 10.428, 0.112], [6.819, 1.052, 9.301], [0.057, 5.21, 5.876], [8.311, 0.881, 0.443], [1.415, 7.016, 7.177], [3.03, 5.018, 2.151], [9.863, 6.935, 7.442], [5.89, 9.602, 6.975], [10.22, 8.957, 3.194], [10.61, 1.576, 10.521], [10.277, 0.008, 4.955], [8.613, 5.278, 5.687], [10.556, 0.207, 1.818], [6.731, 11.045, 4.798], [3.319, 2.625, 6.416], [8.38, 1.373, 6.351], [4.342, 0.176, 8.815], [3.932, 6.249, 4.352], [5.264, 4.764, 6.537], [8.117, 6.21, 10.704], [1.492, 0.086, 8.952], [10.098, 7.133, 1.25], [1.575, 10.509, 3.622], [2.66, 8.567, 5.173], [5.798, 1.472, 6.881], [0.424, 6.744, 3.642], [4.273, 6.975, 7.051], [6.414, 2.639, 4.907], [1.753, 4.724, 10.857], [1.679, 10.776, 6.235], [9.633, 2.559, 1.881], [10.688, 4.443, 3.282], [1.962, 4.588, 4.428], [5.762, 5.792, 9.294], [5.972, 4.001, 1.959], [4.715, 2.694, 8.828], [6.906, 7.149, 6.908], [5.749, 1.83, 0.515], [8.107, 4.94, 8.468], [3.352, 6.674, 0.136], [10.966, 9.376, 7.762], [9.99, 2.488, 4.716], [5.373, 8.202, 4.712], [8.403, 9.033, 7.846], [5.476, 8.023, 0.661], [3.285, 9.285, 10.839], [4.262, 4.081, 0.056], [6.923, 3.88, 10.6], [3.018, 4.742, 8.47]], "Si": [[9.844, 1.262, 0.866], [2.464, 10.261, 4.893], [3.352, 4.868, 3.71], [9.071, 7.447, 0.045], [9.803, 8.414, 8.288], [6.833, 0.814, 10.922], [5.707, 3.451, 0.504], [1.277, 10.179, 7.644], [9.651, 3.224, 3.328], [3.154, 5.137, 0.557], [5.444, 1.293, 8.489], [3.851, 8.118, 0.727], [0.213, 6.023, 7.23], [6.94, 1.267, 5.691], [8.119, 5.547, 4.221], [6.816, 8.607, 7.767], [10.195, 7.438, 2.868], [1.603, 4.455, 9.294], [6.541, 8.891, 10.905], [0.517, 5.27, 4.316], [9.938, 1.272, 5.86], [7.203, 5.222, 9.762]]}}, "structure_relaxed_by_dft": {"cubic_cell_side_angstrom": 11.038, "positions_angstrom": {"Al": [[4.625, 5.505, 8.033], [5.539, 9.866, 5.253], [3.796, 7.923, 3.885], [2.828, 7.872, 6.819], [0.297, 1.524, 8.946], [10.872, 10.518, 3.367], [8.222, 5.963, 7.126], [3.124, 10.192, 9.413], [5.416, 6.481, 5.593], [6.22, 3.866, 3.592], [3.164, 2.917, 8.036], [4.848, 3.131, 5.826]], "O": [[6.35, 8.468, 9.296], [8.789, 6.742, 3.41], [3.407, 8.223, 2.269], [0.316, 5.122, 8.573], [9.963, 7.947, 9.785], [1.574, 2.828, 8.911], [8.035, 8.599, 0.373], [4.443, 3.735, 4.117], [8.141, 4.064, 3.426], [6.448, 5.612, 4.267], [10.736, 1.406, 7.283], [4.026, 10.647, 4.826], [2.557, 9.171, 8.011], [6.167, 10.376, 0.105], [6.797, 1.037, 9.259], [0.051, 5.151, 5.884], [8.279, 0.855, 0.434], [1.413, 6.998, 7.131], [3.036, 5.008, 2.159], [9.831, 6.92, 7.407], [5.889, 9.596, 6.947], [10.213, 8.94, 3.186], [10.565, 1.599, 10.488], [10.255, 0.008, 4.946], [8.599, 5.287, 5.641], [10.536, 0.232, 1.819], [6.734, 11.021, 4.761], [3.304, 2.631, 6.393], [8.356, 1.351, 6.368], [4.319, 0.163, 8.775], [3.892, 6.227, 4.382], [5.258, 4.755, 6.536], [8.141, 6.159, 10.664], [1.484, 0.099, 8.945], [10.115, 7.104, 1.24], [1.582, 10.517, 3.609], [2.658, 8.569, 5.165], [5.77, 1.485, 6.844], [0.42, 6.718, 3.665], [4.271, 6.969, 7.052], [6.421, 2.643, 4.888], [1.728, 4.692, 10.857], [1.704, 10.788, 6.225], [9.562, 2.564, 1.861], [10.646, 4.428, 3.271], [1.943, 4.534, 4.418], [5.773, 5.762, 9.277], [5.942, 3.988, 1.946], [4.693, 2.687, 8.8], [6.889, 7.125, 6.89], [5.714, 1.807, 0.502], [8.109, 4.893, 8.425], [3.333, 6.645, 0.119], [10.93, 9.373, 7.723], [9.914, 2.482, 4.702], [5.354, 8.177, 4.702], [8.376, 9.017, 7.844], [5.462, 7.971, 0.679], [3.274, 9.255, 10.814], [4.243, 4.059, 0.041], [6.922, 3.838, 10.57], [3.01, 4.747, 8.466]], "Si": [[9.801, 1.267, 0.86], [2.474, 10.266, 4.877], [3.337, 4.841, 3.72], [9.08, 7.409, 0.037], [9.783, 8.394, 8.255], [6.801, 0.793, 10.882], [5.686, 3.429, 0.493], [1.272, 10.177, 7.619], [9.594, 3.222, 3.309], [3.141, 5.112, 0.563], [5.418, 1.283, 8.454], [3.834, 8.081, 0.729], [0.211, 6.009, 7.211], [6.931, 1.269, 5.667], [8.083, 5.559, 4.183], [6.793, 8.583, 7.748], [10.184, 7.421, 2.857], [1.59, 4.455, 9.287], [6.523, 8.838, 10.881], [0.505, 5.234, 4.322], [9.907, 1.268, 5.852], [7.214, 5.178, 9.73]]}}, "run_times": ["melt and quench on the learned potential PET-MAD-S 1.6 (with VASP's single points, to correct its pressure), 5 runs (96 to 104 atoms): 5,794 to 7,646 s each on 4 vCPUs (AMD EPYC).", "r²SCAN+rVV10 relaxation in VASP, 6 runs (96 to 104 atoms): 206 to 444 s each on 16 vCPUs (AMD EPYC, Intel Xeon).", "r²SCAN response to a field in VASP, 4 runs (96 to 104 atoms): 847 to 1,836 s each on 16 vCPUs (AMD EPYC, Intel Xeon).", "r²SCAN+rVV10 force constants in VASP, 4 runs (96 to 104 atoms): 423 to 668 s each on 16 vCPUs (AMD EPYC, Intel Xeon).", "r²SCAN+rVV10 elastic constants in VASP, 6 runs (96 to 104 atoms): 647 to 1,533 s each on 16 vCPUs (AMD EPYC, Intel Xeon).", "HSE06 levels in VASP, 4 runs (96 to 104 atoms): 106 to 157 s each on 16 vCPUs (AMD EPYC, Intel Xeon).", "r²SCAN optical spectrum in VASP, 4 runs (96 to 104 atoms): 312 to 807 s each on 16 vCPUs (AMD EPYC, Intel Xeon).", "r²SCAN response to a field in VASP (again, by damped steps, as the Born charges had missed their sum rule), 2 runs (96 to 101 atoms): 926 to 1,454 s each on 16 vCPUs (AMD EPYC, Intel Xeon).", "melt and quench on the learned potential PET-MAD-S 1.6 (101 atoms): 3,654 s on 4 vCPUs (Intel Xeon)."]}